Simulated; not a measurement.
{"material": "amorphous Ge₁₄Sb₉Te₇₇", "family": "selector and phase-change alloys", "design": {"base": "Te", "second": "Ge", "second_percent": 14, "third": "Sb", "third_percent": 9, "fourth": null, "fourth_percent": 0}, "nominal_atomic_percent": {"Ge": 14.0, "Sb": 9.0, "Te": 77.0}, "method": "One cell of this glass, which learned potentials quenched from the melt and DFT then relaxed. One cell's values scatter about the glass's. The melts were cooled under a load, which was chosen to bring six trial glasses near their measured densities. So fast a quench leaves more disorder than a real glass has, and the composition may really crystallise or unmix. VASP then calculated the cells in r²SCAN+rVV10 at one k-point, without spin. A cell counts as relaxed if no force is over 0.15 eV/Å. A learned potential proposes how the ions follow a strain or a field, and directions in which it slides are pinned. That can leave one cell's modulus a fifth too high. The moduli are Voigt's averages, an upper bound. Neighbours are counted within 0.4 Å of the sum of their covalent radii but not across four-membered rings, and their means are over the atoms. The mean bond length averages each kind of bond's median. The formation energy is from the elements' crystals and molecules, whose runs had their own cutoff and k-meshes, with no correction. The electrons' responses are plain r²SCAN's. The spectrum is of independent electrons on a finer mesh, with the empty bands raised by HSE06's shift. Tauc's line is fitted where α is 100,000 to 400,000 per cm. The index is at 1550 nm, from that spectrum alone. The index leaves out the defects' absorption, below the Tauc gap or under 0.25 eV in r²SCAN. A nearly gapless cell's index can be a fifth from the others'.", "check_against_measurements": {"summary": "Against measurements on chalcogenide films and glasses, this method's mean error, and its root-mean-square error in a change, were: density 3% low and 4% (32 cases, and 1 with no value); Young's modulus 14% low and 20% (32 cases); index 7% high and 11% (18 cases); dielectric constant κ 4% high and 24% (8 cases, and 2 with no value); Tauc gap 22% low and 29% (27 cases). Over amorphous materials of all sorts, they were 1% high and 2% for 50 bond lengths, and 1% high and 13% for 53 coordination numbers. Between like materials the Tauc gap did no better than predicting no change. There were too few cases to judge dielectric constant κ. No formation energy or thermal conductivity was compared.", "properties": {"density": {"bar": "met", "least_change_taken_as_resolved": "10%"}, "Young's modulus": {"bar": "missed, with an error in a change of 20%, against a bar of 13% and 44% for predicting no change", "least_change_taken_as_resolved": "22%"}, "refractive index": {"bar": "missed, with an error in a change of 11%, against a bar of 3.5% and 22% for predicting no change", "least_change_taken_as_resolved": "13%"}, "mean bond length": {"bar": "missed, with an error in a change of 2.7% among films, against a bar of 2% and 22% for predicting no change", "least_change_taken_as_resolved": "4%"}, "mean coordination number": {"bar": "missed, with an error in a change of 13% (15% among films), against a bar of 10% and 69% for predicting no change", "least_change_taken_as_resolved": "17%"}}, "failed": {"Tauc gap, between like materials": "an error in a change of 29%, against a bar of 9% and 24% for predicting no change"}}, "atoms_in_the_cell": {"Ge": 14, "Sb": 10, "Te": 78}, "density_g_per_cm3": 5.609, "youngs_modulus_gpa": 21.786, "mean_coordination": 2.608, "mean_bond_length_angstrom": 2.792, "formation_energy_ev_per_atom": 0.063, "static_dielectric_constant": 34.251, "refractive_index": 4.88, "tauc_gap_ev": 0.499, "bulk_modulus_gpa": 17.253, "shear_modulus_gpa": 8.447, "electronic_dielectric_constant": 19.71, "hse06_gap_between_levels_at_gamma_ev": 0.649, "failures": [], "structure_from_the_learned_potential": {"cubic_cell_side_angstrom": 15.167, "positions_angstrom": {"Ge": [[14.911, 0.266, 1.229], [1.408, 10.191, 12.484], [6.62, 8.137, 12.483], [7.484, 4.285, 12.012], [7.338, 5.418, 5.548], [11.847, 10.368, 12.546], [14.697, 14.255, 12.285], [8.658, 11.069, 13.962], [3.81, 7.579, 10.047], [4.249, 8.469, 4.269], [9.767, 4.016, 2.89], [9.682, 8.505, 4.897], [8.622, 11.896, 5.448], [1.103, 10.847, 4.2]], "Sb": [[9.265, 0.974, 4.987], [13.647, 8.194, 2.397], [13.288, 1.662, 4.33], [13.873, 9.441, 6.313], [3.08, 12.962, 10.273], [8.66, 3.122, 8.256], [0.58, 11.917, 0.658], [4.666, 10.568, 0.186], [10.994, 0.256, 1.245], [2.45, 3.643, 2.063]], "Te": [[9.291, 13.745, 13.761], [3.071, 0.919, 6.552], [7.465, 1.929, 13.373], [8.166, 5.537, 14.705], [9.815, 0.329, 7.832], [7.055, 13.734, 10.571], [4.764, 14.921, 11.499], [0.664, 7.368, 7.096], [9.972, 3.487, 11.001], [11.628, 14.428, 3.871], [4.968, 2.054, 14.496], [10.623, 14.377, 11.331], [2.81, 5.18, 9.499], [7.127, 9.929, 6.324], [1.581, 8.252, 4.219], [14.514, 4.201, 12.576], [11.082, 3.524, 5.108], [0.198, 14.595, 3.735], [2.678, 7.899, 12.4], [13.221, 6.224, 13.913], [4.933, 7.56, 1.936], [13.129, 2.249, 1.129], [14.951, 9.596, 14.46], [6.357, 2.581, 9.855], [3.095, 9.437, 8.343], [10.199, 12.328, 7.585], [1.878, 6.251, 0.863], [11.078, 4.829, 0.833], [13.243, 8.24, 11.877], [8.994, 6.018, 7.51], [14.88, 6.444, 9.6], [0.282, 10.691, 10.165], [1.643, 1.838, 9.904], [1.701, 1.202, 12.758], [0.566, 14.504, 9.527], [6.891, 9.65, 1.639], [4.807, 10.977, 4.809], [10.877, 5.988, 10.194], [2.601, 4.748, 4.688], [7.218, 13.961, 4.65], [6.421, 7.402, 10.007], [4.09, 13.569, 7.467], [5.47, 13.298, 0.344], [12.969, 12.418, 6.752], [5.123, 6.839, 6.194], [10.202, 10.879, 3.666], [5.48, 6.329, 13.973], [13.021, 4.568, 8.784], [7.946, 12.619, 1.356], [3.002, 11.902, 2.754], [13.54, 1.026, 7.146], [12.434, 8.78, 8.672], [2.207, 0.251, 0.413], [5.206, 11.055, 9.276], [8.632, 1.791, 2.024], [12.671, 0.916, 12.046], [11.357, 10.898, 15.125], [0.854, 11.866, 6.575], [1.923, 3.893, 13.736], [9.536, 10.323, 11.356], [11.247, 8.173, 0.779], [5.248, 3.453, 1.761], [2.454, 12.401, 13.327], [13.577, 13.648, 15.034], [6.9, 2.783, 5.708], [0.144, 3.164, 7.329], [2.794, 0.585, 3.822], [12.308, 7.346, 4.741], [5.977, 10.656, 12.782], [9.144, 7.798, 13.098], [13.108, 12.204, 11.034], [8.011, 5.934, 3.094], [14.494, 5.342, 1.582], [14.974, 4.363, 4.646], [13.962, 11.229, 2.989], [4.89, 4.101, 8.054], [6.903, 14.385, 7.78], [9.921, 9.321, 7.581]]}}, "structure_relaxed_by_dft": {"cubic_cell_side_angstrom": 15.338, "positions_angstrom": {"Ge": [[15.032, 0.143, 1.427], [1.385, 10.177, 12.621], [6.821, 8.561, 12.511], [7.538, 4.591, 12.129], [7.359, 5.68, 5.639], [12.235, 10.201, 12.725], [14.697, 14.427, 12.427], [9.028, 11.75, 14.089], [3.929, 7.783, 10.108], [4.337, 8.585, 4.483], [9.989, 4.355, 3.047], [9.613, 8.724, 5.194], [8.738, 12.152, 5.448], [1.005, 10.733, 4.217]], "Sb": [[9.323, 1.173, 5.084], [13.657, 8.246, 2.54], [13.441, 2.023, 4.485], [13.898, 9.361, 6.522], [3.033, 13.218, 10.456], [8.52, 3.329, 8.493], [0.438, 11.774, 0.581], [4.81, 10.486, 0.128], [11.145, 0.188, 1.556], [2.574, 3.826, 1.195]], "Te": [[9.244, 14.361, 13.937], [3.294, 0.851, 6.275], [7.737, 2.183, 13.318], [8.213, 5.878, 14.697], [9.665, 0.737, 8.013], [7.063, 13.93, 10.579], [4.815, 15.004, 11.799], [0.716, 7.422, 7.328], [10.019, 3.622, 11.187], [11.79, 14.863, 4.331], [5.39, 1.821, 14.7], [10.449, 14.934, 11.506], [2.928, 5.375, 9.781], [7.09, 10.347, 6.482], [1.671, 8.188, 4.417], [0.228, 3.603, 11.761], [11.255, 3.729, 5.298], [0.017, 14.537, 3.898], [2.869, 7.999, 12.532], [13.567, 4.478, 13.531], [5.052, 7.539, 2.208], [13.21, 2.183, 1.263], [14.955, 9.449, 14.43], [6.221, 2.685, 10.069], [2.962, 9.63, 8.507], [10.291, 12.468, 7.624], [1.946, 6.551, 0.744], [11.402, 5.219, 1.067], [12.582, 6.9, 12.704], [9.324, 6.394, 7.18], [14.851, 6.978, 9.881], [0.3, 10.787, 10.301], [1.823, 1.715, 9.573], [1.791, 0.7, 13.412], [0.259, 14.856, 9.661], [6.959, 9.686, 1.766], [4.87, 11.136, 4.869], [11.033, 6.136, 10.343], [2.471, 4.041, 4.066], [7.478, 14.236, 4.523], [6.556, 7.841, 10.017], [4.029, 13.79, 7.705], [5.549, 13.257, 0.445], [13.242, 12.381, 6.789], [5.131, 6.957, 6.415], [10.25, 11.039, 3.691], [5.623, 6.778, 14.023], [13.384, 4.71, 9.045], [8.042, 12.468, 1.346], [2.782, 11.584, 2.497], [13.592, 1.47, 7.382], [12.553, 8.715, 8.988], [2.268, 0.166, 0.754], [5.0, 11.289, 9.625], [8.967, 2.11, 2.053], [12.749, 0.966, 12.122], [11.507, 11.152, 15.189], [0.781, 11.958, 6.515], [2.72, 3.336, 13.124], [9.731, 10.815, 11.626], [11.359, 8.237, 0.866], [5.406, 3.739, 1.411], [2.428, 12.321, 13.606], [13.583, 13.779, 0.022], [6.92, 3.069, 5.861], [0.274, 3.307, 7.597], [2.841, 14.652, 4.062], [12.225, 7.472, 4.872], [6.308, 11.083, 13.038], [9.287, 8.203, 13.169], [13.36, 12.243, 11.249], [8.02, 6.121, 3.139], [14.864, 5.321, 1.188], [15.175, 4.853, 4.146], [13.972, 11.083, 3.002], [4.67, 4.018, 8.118], [6.815, 14.707, 7.939], [9.965, 9.684, 7.874]]}}, "run_times": ["melt and quench on a learned NEP in LAMMPS, and an anneal on PET-MAD-S 1.6, 6 runs (97 to 102 atoms): 779 to 1,205 s each on 4 vCPUs (AMD EPYC).", "r²SCAN+rVV10 relaxation in VASP, 6 runs (97 to 102 atoms): 715 to 3,438 s each on 16 vCPUs (AMD EPYC, Intel Xeon).", "r²SCAN response to a field in VASP, with no result: 143 s on 16 vCPUs (AMD EPYC).", "r²SCAN+rVV10 elastic constants in VASP, 6 runs (97 to 102 atoms): 1,129 to 1,974 s each on 16 vCPUs (AMD EPYC).", "HSE06 levels in VASP, 4 runs (97 to 102 atoms): 169 to 335 s each on 16 vCPUs (AMD EPYC, Intel Xeon).", "r²SCAN optical spectrum in VASP, 4 runs (97 to 102 atoms): 433 to 1,160 s each on 16 vCPUs (AMD EPYC, Intel Xeon).", "r²SCAN response to a field in VASP, 3 runs (98 to 102 atoms): 2,734 to 4,497 s each on 16 vCPUs (AMD EPYC, Intel Xeon).", "r²SCAN+rVV10 force constants in VASP, 3 runs (98 to 102 atoms): 459 to 752 s each on 16 vCPUs (AMD EPYC, Intel Xeon)."]}